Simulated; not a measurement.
{"formula": "Ba2PH", "space_group": "P2_1/c", "property": "spin–orbit splittings at the band edges", "method": {"name": "r²SCAN with spin–orbit coupling", "program": "dft", "known_error": "In our tests on 11 semiconductors with no atom heavier than tellurium, r²SCAN's split-off energies were typically 5% under the measured ones (in Carrier and Wei, arXiv:cond-mat/0403409), while its gaps are usually too narrow, and its spin splittings have had only one test against measurement (Sakano et al., arXiv:1205.3005)."}, "notes": ["The bands, and so the gap, were made self-consistent with spin–orbit coupling, with no atom moved.", "The crystal has an inversion, which with time reversal keeps every level twofold, so no band's spins are split.", "Coordinates of k are in the reciprocal axes of the conventional cell.", "The remaining notes are on the crystal's structure and ground state.", "The gap in r²SCAN+rVV10 is typically 20 to 30% too narrow, by our tests."], "structure": {"cell": {"a": 7.656, "b": 8.421, "c": 7.456, "beta": 103.88}, "sites": [["Ba", "4e", 0.0743, 0.1223, 0.2667], ["Ba", "4e", 0.4182, 0.7379, 0.4804], ["P", "4e", 0.2986, 0.0591, 0.6903], ["H", "4e", 0.1411, 0.6578, 0.6334]], "relaxed_in": "r²SCAN+rVV10", "starting_structure": "a guess, made by putting other elements into another crystal's structure, and relaxing or resizing it with learned potentials"}, "values": {"r²SCAN_gap_without_the_coupling_eV": 1.44, "r²SCAN_gap_with_the_coupling_eV": 1.45, "valence_top_at": "zone-boundary point k = (0.5, 0, 0)", "conduction_bottom_at": "zone-boundary point k = (0.5, 0, 0)", "valence_spin_splitting_meV": 0, "valence_spin_splitting_coefficient_α_eV_Å": 0, "conduction_spin_splitting_meV": 0, "conduction_spin_splitting_coefficient_α_eV_Å": 0}, "ground_state": {"method": "r²SCAN+rVV10", "program": "dft", "energy_above_hull_meV_per_atom": 9, "magnetic_order": "none"}, "notes_on_the_results": {"notes": ["Without the coupling, neither edge is a threefold level that lies clear of the other bands, so no split-off energy is given."]}, "run_times": {"this_property": ["r²SCAN single point (16 atoms, 3×3×3 k-mesh): 8 s on 4 vCPUs (AMD EPYC).", "r²SCAN single point (16 atoms, 90 k-points): 10 s on 16 vCPUs (AMD EPYC).", "r²SCAN single point with band energies (16 atoms, 3×3×3 k-mesh, bands at 72 k-points): 12 s on 16 vCPUs (AMD EPYC).", "r²SCAN single point with band energies (16 atoms, 3×3×3 k-mesh, bands at 17 k-points): 9 s on 4 vCPUs (AMD EPYC).", "r²SCAN+SOC single point with band energies (16 atoms, 3×3×3 k-mesh, with a search for the band edges over many further k-points): 20 s on 16 vCPUs (AMD EPYC).", "Together these used 12 vCPU-minutes."]}}